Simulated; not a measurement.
{"formula": "ZrNiPd2", "space_group": "P4/mmm", "property": "relaxed structure and formation energy", "method": {"name": "r²SCAN", "program": "dft", "known_error": "On alloys and other crystals with few anions or none in our tests, it missed measured formation enthalpies by 0.05 eV per atom and volumes by 1.5% on average. Its competing phases and elements may have used any of our builds. Put on one zero, their energies agreed within 0.13 meV per atom in nine of ten, but about one magnetic run in fifty ended in another state."}, "notes": ["A learned potential took the relaxation's first steps, and DFT finished it. No distortion of lower symmetry was looked for, except any that an order of spins or orbitals brings, so the crystal may be unstable against one.", "The hull is built from a list of measured and predicted phases of these elements, in the same method. Most of those were relaxed by a learned potential and then loosely by DFT, which in a few left the potential's cell as it was.", "In our tests the cohesive energies of 22 transition metals missed by 0.4 eV per atom on average, and a compound carries its elements' errors in proportion.", "The states at the Fermi level are averaged over about 0.1 eV.", "The formation energy is relative to ω-Zr (lower in r²SCAN than its usual form), ferromagnetic fcc Ni and fcc Pd (ferromagnetic in r²SCAN, unlike the real metal; the moments lower that metal by about 10 meV per Pd atom).", "Our list of phases has no other structure of this formula, so none was compared."], "values": {"formation_energy_eV_per_atom": -0.64, "energy_above_hull_meV_per_atom": 71, "cohesive_energy_eV_per_atom": 5.28, "band_gap_eV": 0.0, "states_at_fermi_level_per_eV_per_atom": 0.24, "unenhanced_sommerfeld_coefficient_mJ_per_K2_per_mol_of_atoms": 0.57, "density_g_per_cm3": 10.04, "volume_Å3_per_atom": 15.01, "magnetic_order": "none", "dimensions_of_bonding": 3, "is_polar": false, "nearest_neighbours_Å": {"Pd–Pd": 2.76, "Zr–Ni": 2.76}, "neighbours": {"Zr": "4 Ni at 2.76 Å and 8 Pd at 2.77 Å [cuboctahedron]", "Ni": "4 Zr at 2.76 Å and 8 Pd at 2.77 Å [cuboctahedron]", "Pd": "4 Pd at 2.76 Å, 4 Zr at 2.77 Å and 4 Ni at 2.77 Å [cuboctahedron]"}, "shortest_distances_of_other_pairs_Å": {"Zr–Zr": 3.91, "Ni–Ni": 3.91}, "lowest_mixture_of_other_formulas": [{"formula": "ZrPd3", "space_group": "P6_3/mmc", "share_of_atoms": 0.667, "formation_energy_eV_per_atom": -0.847, "structure_is_from": "the Materials Project"}, {"formula": "ZrNi3", "space_group": "P6_3/mmc", "share_of_atoms": 0.333, "formation_energy_eV_per_atom": -0.441, "structure_is_from": "the Materials Project"}], "energy_above_that_mixture_meV_per_atom": 71}, "structure": {"cell": {"a": 3.909, "c": 3.928}, "sites": [["Zr", "1a", 0, 0, 0], ["Ni", "1c", 0.5, 0.5, 0], ["Pd", "2e", 0, 0.5, 0.5]], "relaxed_in": "r²SCAN", "before_relaxation": {"source": "a calculated one from the Alexandria database", "space_group": "P4/mmm", "cell": {"a": 3.948, "c": 3.974}, "sites": [["Zr", "1a", 0, 0, 0], ["Ni", "1c", 0.5, 0.5, 0], ["Pd", "2e", 0, 0.5, 0.5]]}}, "notes_on_the_results": {"notes": ["No lower state came from starting with parallel spins.", "Its electrons could fill whole bands, but these overlap the next by at least 1.66 eV."]}, "run_times": {"relaxation_and_ground_state": ["The learned potential PET-OMat, first guess at the structure, which DFT may not use (4 atoms): 7 s on 4 vCPUs (AMD EPYC).", "r²SCAN single point, 4 runs (4 atoms): from 7 s (128 k-points, spin-polarised) to 9 s (588 k-points, spin-polarised, light settings) on 4 vCPUs (AMD EPYC), summing to 32 s.", "r²SCAN relaxation (4 atoms, 588 k-points, 5 steps): 10 s on 4 vCPUs (AMD EPYC).", "r²SCAN relaxation (4 atoms, 3,528 k-points, 4 steps): 11 s on 16 vCPUs (AMD EPYC).", "r²SCAN single point with band energies (4 atoms, 686 k-points, bands at 326 k-points): 12 s on 4 vCPUs (AMD EPYC).", "Together these used 7.0 vCPU-minutes."]}}